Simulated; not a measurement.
{"formula": "RbLi4Ag3Cl12", "space_group": "Im-3", "property": "orbital make-up of the electronic states", "method": {"name": "r²SCAN, with Löwdin's projections of the states", "program": "our DFT code", "known_error": "In our tests on 61 crystals, our DFT code and VASP agreed within 0.05 eV on a centre and 1 point on a share nine times in ten, but another choice of orbitals often changes a share by 10 to 60% of itself, and typically moves a centre by 0.1 eV, or by 0.3 for an early metal's d and 0.7 for a metal's p."}, "notes": ["Our DFT code projects the states on free atoms' orbitals, made orthogonal by Löwdin's method, and our own script averages over energy, so counts and shares are approximate.", "A shell's centre is the mean energy of the middle 80% of its filled states, over all its element's atoms, and its marks are the means around their 10% and 90% points. Its count includes its share of the bonds, so a formally empty shell has one too.", "Energies are from the Fermi level, and states are counted down to −12 eV, or −17 for Rb 4p and Cl 3p. A shell may have gaps between its marks, so its centre is a mean and needn't be a level. Weight in a distant band can pull a mark far out, and the centre too.", "Densities of states are of both spins, and are converged to about 5%, except beside narrow peaks and in dips. Those at the Fermi level are averaged over about 0.1 eV, so beside a steep edge they take in its tail.", "The empty d shell of Rb isn't projected on, though those of Ca, Sr and Ba are. So the other atoms' figures take in part of that weight, and can read up to about a fifth higher than they would beside one of those three.", "The rest of the states lies in shells that aren't named, such as most elements' outer s, or in no orbital, as between the atoms. Most metals' empty p shells aren't projected on, so their neighbours' counts and shares take in part of that weight.", "These states are calculated without spin–orbit coupling, which would split Rb 4p.", "The remaining notes are on the crystal's structure and ground state.", "Without a U, r²SCAN can turn an insulating oxide or halide with moments into a metal.", "r²SCAN can give a metal moments that are too large, or that the real one lacks, and can choose the wrong order."], "caution": "The crystal's structure or ground state is in some doubt; see the notes after the results.", "structure": {"cell": {"a": 9.529}, "sites": [["Rb", "2a", 0, 0, 0], ["Li", "8c", 0.25, 0.25, 0.25], ["Ag", "6b", 0, 0.5, 0.5], ["Cl", "24g", 0, 0.1756, 0.317]], "relaxed_in": "r²SCAN", "starting_structure": "a calculated one from the Alexandria database"}, "values": {"filled_shells": {"Rb 4p": {"electrons_per_atom": 6.0, "centre_eV": -9.13, "lower_mark_eV": -9.2, "upper_mark_eV": -9.1}, "Ag 4d": {"electrons_per_atom": 9.4, "centre_eV": -3.78, "lower_mark_eV": -5.1, "upper_mark_eV": -1.9}, "Cl 3p": {"electrons_per_atom": 5.6, "centre_eV": -2.29, "lower_mark_eV": -4.3, "upper_mark_eV": -1.1}}, "states_at_the_fermi_level_per_eV_per_atom": 0.74, "mean_states_per_eV_per_atom_in_ranges_from_the_fermi_level": {"−1.5 to 0 eV": 0.74, "−0.3 to 0 eV": 0.33, "0 to 0.3 eV": 0.17, "0 to 1.5 eV": 0.13}, "shares_at_the_fermi_level_percent": {"Cl 3p": 71, "Ag 4d": 27, "the rest": 2}, "states_at_the_fermi_level_per_eV_per_atom_of_its_element": {"Ag 4d": 1.32, "Cl 3p": 0.88}}, "ground_state": {"method": "r²SCAN", "program": "our DFT code", "energy_above_hull_meV_per_atom": 24, "magnetic_order": "ferromagnetic", "kind_of_order_is_decided_in_this_method": false}, "notes_on_the_results": {"notes": ["Within 1.5 eV of the Fermi level the density of states, per eV and atom and averaged over about 0.1 eV, is highest (2.16) at −1.35 eV. It stays above half of that from −2.08 to −1.02 eV, which reaches beyond those 1.5 eV. Within 1.5 eV of the Fermi level it is lowest (0.000) at the upper end of that range.", "The remaining notes are on the crystal's structure and ground state.", "The magnetic order is undecided, since the lowest states are too close to rank with confidence.", "The ground state's Fermi level lies less than 0.1 eV above a gap of about 0.9 eV, with 2 electrons between them for every 20 atoms, and less than 0.1 eV below a gap of about 0.4 eV, with 1 hole between them for every 20 atoms."]}, "run_times": {"this_property": ["Our DFT code, r²SCAN single point with density of states (20 atoms, 6×6×6 k-mesh, 10×10×10 k-mesh for the density of states, spin-polarised): 36 s on 16 vCPUs (AMD EPYC)."]}}